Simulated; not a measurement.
{"formula": "Rb4La3PuO8", "space_group": "R-3m", "property": "orbital make-up of the electronic states", "method": {"name": "r²SCAN+U (U = 1 eV on Pu), with Löwdin's projections of the states", "program": "dft", "known_error": "We haven't tested it with a U on an f shell, and without a U another choice of orbitals often changes a share by 10 to 60% of itself, and typically moves a centre by 0.1 eV, or by 0.3 for an early metal's d and 0.7 for a metal's p."}, "notes": ["The DFT code projects the states on free atoms' orbitals, made orthogonal by Löwdin's method, and our own script averages over energy, so counts and shares are approximate.", "A shell's centre is the mean energy of the middle 80% of its filled states, over all its element's atoms, and its marks are the means around their 10% and 90% points. Its count includes its share of the bonds, so a formally empty shell has one too.", "What a shell has below the lowest energy that is counted, as in the 2s bands of N, O and F, is left out, so its count can be short.", "Energies are from the valence-band top, and states are counted down to −12 eV, or −17 for Rb 4p. A shell may have gaps between its marks, so its centre is a mean and needn't be a level. Weight in a distant band can pull a mark far out, and the centre too.", "The U lowers the filled states of the shell that it acts on and raises the empty ones, so these figures depend on its size.", "In reality the 5f states of Pu are much changed by spin–orbit coupling and by correlation, which are left out, so their figures are only a rough guide.", "The shares of the highest filled and the lowest empty state are means over any states that are degenerate with them. Those within 0.3 eV can differ, since a flatter band nearby can outweigh that state.", "The rest of the states lies in shells that aren't named, such as most elements' outer s, or in no orbital, as between the atoms. Most metals' empty p shells aren't projected on, so their neighbours' counts and shares take in part of that weight.", "The d shells of La and Pu are wide enough to take in part of the neighbours' states, so their weight in the filled states can be too high.", "The f shell of La is empty in the free atom, so its count is mixed in from other states, and its weight in the filled states depends much on the projection.", "These states are calculated without spin–orbit coupling, which would split Rb 4p.", "The remaining notes are on the crystal's structure and ground state.", "With spin–orbit coupling a gap in r²SCAN+U is usually too narrow, so it needn't be nearer the real one than the gap without.", "r²SCAN+U can choose the wrong magnetic order, or give one to a crystal that really has none."], "caution": "The crystal's structure or ground state is in some doubt; see the notes after the results.", "structure": {"cell": {"a": 7.423, "c": 19.59}, "sites": [["Rb", "3a", 0, 0, 0], ["Rb", "9e", 0.5, 0, 0], ["La", "9d", 0.5, 0, 0.5], ["Pu", "3b", 0, 0, 0.5], ["O", "6c", 0, 0, 0.2275], ["O", "18h", 0.1639, 0.8361, 0.5606]], "relaxed_in": "r²SCAN+U (U = 1 eV on Pu)", "starting_structure": "a calculated one from the Alexandria database"}, "values": {"filled_shells": {"Rb 4p": {"electrons_per_atom": 5.9, "centre_eV": -12.42, "lower_mark_eV": -12.9, "upper_mark_eV": -12.1}, "La 5d": {"electrons_per_atom": 1.2, "centre_eV": -3.73, "lower_mark_eV": -4.3, "upper_mark_eV": -2.9}, "La 4f": {"electrons_per_atom": 0.2, "centre_eV": -2.93, "lower_mark_eV": -3.8, "upper_mark_eV": -2.4}, "Pu 6d": {"electrons_per_atom": 1.2, "centre_eV": -3.73, "lower_mark_eV": -4.2, "upper_mark_eV": -2.9}, "Pu 5f": {"electrons_per_atom": 5.2, "centre_eV": -0.6, "lower_mark_eV": -2.7, "upper_mark_eV": -0.1}, "O 2p": {"electrons_per_atom": 4.9, "centre_eV": -3.29, "lower_mark_eV": -4.1, "upper_mark_eV": -2.6}}, "shares_within_0.3_eV_of_the_valence_band_top_percent": {"Pu 5f": 92, "O 2p": 5, "La 5d": 1, "the rest": 1}, "shares_within_0.3_eV_of_the_conduction_band_bottom_percent": {"La 5d": 44, "Pu 6d": 10, "O 2p": 5, "Pu 5f": 4, "La 4f": 1, "the rest": 37}, "shares_of_the_highest_filled_state_percent": {"Pu 5f": 87, "O 2p": 11, "La 4f": 1, "the rest": 1}, "shares_of_the_lowest_empty_state_percent": {"La 5d": 48, "Pu 6d": 9, "O 2p": 5, "the rest": 39}, "other_spins_edge_below_the_valence_band_top_eV": 2.37, "other_spins_edge_above_the_conduction_band_bottom_eV": 0.06, "top_and_bottom_have_opposite_spins": false}, "ground_state": {"method": "r²SCAN+U", "program": "dft", "energy_above_hull_meV_per_atom": 0, "magnetic_order": "ferromagnetic", "kind_of_order_is_decided_in_this_method": false}, "notes_on_the_results": {"notes": ["The highest energy at which Rb 4p holds most of the states is −11.99 eV, and the next band begins 7.10 eV above that.", "The remaining notes are on the crystal's structure and ground state.", "The ground state's moments on plutonium are the spins alone, without the orbital moments that spin–orbit coupling brings. The real moments on plutonium, and their order, may be quite different, or they may vanish.", "The magnetic order is undecided, since the lowest states are too close to rank with confidence. The spins lie 7.4 Å or more apart and hardly couple, so they would be paramagnetic at all but the lowest temperatures.", "The electrons with a U may settle in several states, and this is the lowest that a search found in this cell."]}, "run_times": {"this_property": ["r²SCAN+U single point with density of states (16 atoms, 5×5×5 k-mesh, 11×11×11 k-mesh for the density of states, spin-polarised): 7.5 min on 16 vCPUs (Intel Xeon)."]}}